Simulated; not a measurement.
{"formula": "LaY5Ag4", "space_group": "P4/mmm", "property": "orbital make-up of the electronic states", "method": {"name": "r²SCAN, with Löwdin's projections of the states", "program": "our DFT code", "known_error": "In our tests on 61 crystals, our DFT code and VASP agreed within 0.05 eV on a centre and 1 point on a share nine times in ten, but another choice of orbitals often changes a share by 10 to 60% of itself, and typically moves a centre by 0.1 eV, or by 0.3 for an early metal's d and 0.7 for a metal's p."}, "notes": ["Our DFT code projects the states on free atoms' orbitals, made orthogonal by Löwdin's method, and our own script averages over energy, so counts and shares are approximate.", "A shell's centre is the mean energy of the middle 80% of its filled states, over all its element's atoms, and its marks are the means around their 10% and 90% points. Its count includes its share of the bonds, so a formally empty shell has one too.", "Energies are from the Fermi level, and states are counted down to −12 eV, or −17 for La 5d and Y 4d. A shell may have gaps between its marks, so its centre is a mean and needn't be a level. Weight in a distant band can pull a mark far out, and the centre too.", "Densities of states are of both spins, and are converged to about 5%, except beside narrow peaks and in dips. Those at the Fermi level are averaged over about 0.1 eV, so beside a steep edge they take in its tail.", "The rest of the states lies in shells that aren't named, such as most elements' outer s, or in no orbital, as between the atoms. Most metals' empty p shells aren't projected on, so their neighbours' counts and shares take in part of that weight.", "The d shells of La and Y are wide enough to take in part of the neighbours' states, so their weight in the filled states and at the Fermi level can be too high.", "The f shell of La is empty in the free atom, so its count is mixed in from other states, and its weight in the filled states and at the Fermi level depends much on the projection."], "structure": {"cell": {"a": 3.623, "c": 19.961}, "sites": [["La", "1a", 0, 0, 0], ["Y", "1d", 0.5, 0.5, 0.5], ["Y", "2h", 0.5, 0.5, 0.1373], ["Y", "2h", 0.5, 0.5, 0.3179], ["Ag", "2g", 0, 0, 0.2264], ["Ag", "2g", 0, 0, 0.41]], "relaxed_in": "r²SCAN", "starting_structure": "a calculated one from the Alexandria database"}, "values": {"filled_shells": {"La 5d": {"electrons_per_atom": 2.5, "centre_eV": -0.84, "lower_mark_eV": -1.8, "upper_mark_eV": -0.2}, "La 4f": {"electrons_per_atom": 0.1, "centre_eV": -0.45, "lower_mark_eV": -1.3, "upper_mark_eV": -0.1}, "Y 4d": {"electrons_per_atom": 2.1, "centre_eV": -1.65, "lower_mark_eV": -5.0, "upper_mark_eV": -0.2}, "Ag 4d": {"electrons_per_atom": 9.7, "centre_eV": -5.23, "lower_mark_eV": -5.6, "upper_mark_eV": -4.8}}, "states_at_the_fermi_level_per_eV_per_atom": 0.8, "mean_states_per_eV_per_atom_in_ranges_from_the_fermi_level": {"−1.5 to 0 eV": 0.76, "−0.3 to 0 eV": 0.79, "0 to 0.3 eV": 0.97, "0 to 1.5 eV": 1.01}, "shares_at_the_fermi_level_percent": {"Y 4d": 57, "La 5d": 20, "Ag 4d": 3, "La 4f": 2, "the rest": 19}, "states_at_the_fermi_level_per_eV_per_atom_of_its_element": {"La 5d": 1.57, "La 4f": 0.16, "Y 4d": 0.9, "Ag 4d": 0.053}}, "ground_state": {"method": "r²SCAN", "program": "our DFT code", "energy_above_hull_meV_per_atom": 19, "magnetic_order": "none"}, "notes_on_the_results": {"notes": ["Within 1.5 eV of the Fermi level the density of states, per eV and atom and averaged over about 0.1 eV, is highest (1.74) at +0.65 eV. It stays above half of that from +0.08 to +0.93 eV. Within 1.5 eV of the Fermi level it is lowest (0.49) at the lower end of that range."]}, "run_times": {"this_property": ["Our DFT code, r²SCAN single point with density of states (10 atoms, 300 k-points, 1,296-point k-mesh for the density of states): 28 s on 16 vCPUs (AMD EPYC)."]}}